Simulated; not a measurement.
{"material": "Pnma Co₂Si(100) on P4₂/nmc ZrO₂(001)", "family": "metals on semiconductors and insulators", "design": {"substrate": "ZrO2 P4_2/nmc", "film": "Co2Si", "fit": 1}, "method": "One abrupt interface between two stoichiometric slabs in vacuum, at 0 K, with the film strained to the substrate. Indices are on the axes of each space group's standard setting. Each crystal was relaxed beforehand in r²SCAN+rVV10 in VASP. The learned potential PET-MAD ranked its faces and endings, and with D3 chose the arrangement, and but for magnetic metals and some other magnets set the film's thinning and inner displacements and each slab's far face, which DFT holds as they are. r²SCAN+rVV10 in our DFT code (PAW, 480 eV, dipole correction) relaxed up to 6 Å on each side of the interface, and the same atoms of each slab alone, for up to three pairs of endings. The values are those of the pair with the highest work of separation less the cost of its two cuts, which is the potential's less what the bare slabs gain in DFT. Band edges are those of the unstrained bulk crystals in HSE06, plus any spin–orbit shift from r²SCAN in VASP, lined up by the atoms' potentials in each slab's middle, and followed to the interface along any field there.", "check_against_measurements": {"summary": "The barriers were compared with published measurements on 249 pairs, whatever face was measured and with a pair's two barriers related by its measured gap, and were 0.45 eV off for electrons and 0.53 for holes (root mean square), with the largest misses on wide gaps. Their differences between two substrates under one metal beat predicting none, though for electrons only narrowly without the gaps of over 5 eV, but those between two metals on one substrate didn't: they were 0.44 eV off against 0.38, though 70% of those measured at 0.2 eV or more had the right sign. The works were compared with those of 62 pairs, mostly from liquid drops on ceramics or glass and then raised by 28% (the median by which the solid metals' calculated surface energies exceed their liquids' measured surface tensions), and were 0.76 J/m² too high on average, most of all on nitrides, SiC and diamond, and their differences were worse than predicting none (1.04 against 0.54 J/m²). The dipole is unchecked. Where two metals' barriers were calculated to differ by 0.65 eV or more, the measured difference was typically a third of that, so a ranking of metals is the calculation's, and may not hold in real contacts. The 25 electron barriers that were calculated at 0.6 eV or less, with 1.5 eV or more for holes, were 0.5 eV too low on average. About a fifth of the library was added after this comparison: most of its magnets, ordered alloys and semimetals, every crystal of over 24 atoms, and those with Pr, Nd or a noble gas. Eleven electron barriers with those metals, seven of them Cr's, were then 0.77 eV off, or 0.43 without Cr on BN, which was 2.2 eV too low. Three more were stopped unfinished.", "properties": {"electron barrier": {"bar": "missed, with an error in a change of substrate of 0.63 eV, against a bar of 0.40 and 1.31 for predicting no change", "least_change_taken_as_resolved": "0.65 eV"}, "hole barrier": {"bar": "missed, with an error in a change of substrate of 0.80 eV, against a bar of 0.40 and 1.71 for predicting no change", "least_change_taken_as_resolved": "0.8 eV"}}, "failed": {"a barrier's change between two metals on one substrate": "an error of 0.44 eV, against a bar of 0.40 and 0.38 for predicting no change", "work of separation": "an error in a change of 1.04 J/m², against a bar of 0.45 and 0.54 for predicting no change"}}, "known_limit": "Against measurements of liquid metals on crystals with a gap, this method's works of separation did worse than predicting no change. They are those of ideal, clean faces, and can be many times the measured ones, above all on diamond, SiC and nitrides.", "warnings": ["Co₂Si is taken to have no magnetic order, and so has no spin here, whether or not r²SCAN would give it a moment.", "Nothing tests how far the two crystals would react in time, or whether this interface could be grown. Other faces, endings or oxygen contents can give very different values."], "substrate": {"formula": "ZrO2", "space_group": "P4_2/nmc", "lattice_lengths_A": [3.596, 3.596, 5.201], "face": "(001)", "cells_in_the_ending": 1, "outer_planes_before_relaxing": "O, Zr at 1.0 Å, O at 2.1 Å, O at 2.6 Å", "on_the_relaxed_bare_face": "each element's outermost atom lies at a depth of 0.0 Å for O and 0.9 Å for Zr", "hse06_gap_eV": 5.69, "r2scan_rvv10_gap_without_spin_orbit_coupling_eV": 4.58, "spin_orbit_coupling_included": true, "bare_ionisation_energy_eV": 8.88, "bare_electron_affinity_eV": 3.19}, "film": {"formula": "Co2Si", "space_group": "Pnma", "lattice_lengths_A": [4.798, 3.659, 6.982], "face": "(100)", "cells_in_the_ending": 1, "outer_planes_before_relaxing": "Co, Co at 0.4 Å, CoSi at 1.1 Å, CoSi at 1.7 Å", "on_the_relaxed_bare_face": "each element's outermost atom lies at a depth of 0.0 Å for Co and 0.8 Å for Si", "note": "The lattice lengths are the unstrained crystal's, and the bare levels the strained film's.", "bare_work_function_eV": 4.04}, "fit": "1 cell of Co₂Si(100) on 2 of ZrO₂(001), with [010] along [100], in 25.9 Å² and 72 atoms; the film is strained by +3.0% and −1.7% in the plane and −0.1% along its normal", "values": {"electron_barrier_eV": 1.26, "hole_barrier_eV": 4.44, "work_of_separation_J_per_m2": 2.02, "shortest_distance_across_A": 1.84, "interface_dipole_eV": -0.41}, "standard_errors": {"work_of_separation_J_per_m2": 0.13, "electron_barrier_eV": 0.25, "hole_barrier_eV": 0.25, "interface_dipole_eV": 0.06, "shortest_distance_across_A": 0.02}, "definitions": {"electron_barrier_eV": "The substrate's conduction edge less the Fermi level.", "hole_barrier_eV": "The Fermi level less the substrate's valence edge.", "work_of_separation_J_per_m2": "The energy to part the interface into two relaxed slabs, with the film still strained.", "shortest_distance_across_A": "The shortest distance between an atom of the substrate and one of the film.", "interface_dipole_eV": "How far joining raises the film's levels against the substrate's, from where a common vacuum level puts them.", "standard_errors": "Rough allowances for tied endings, a field in a slab, charge in r²SCAN's bands or a semimetal's gap on the k-mesh. They aren't statistical, and leave out the method's own error."}, "search": ["the learned potential PET-MAD, with D3's dispersion, relaxed 30 placings of 3 pairs of endings, and has a work of separation of 2.10 J/m² for this one", "ZrO₂ ends, before relaxing and in one cell of its face, in O, Zr at 1.0 Å, O at 2.1 Å, O at 2.6 Å", "Co₂Si ends, before relaxing and in one cell of its face, in Co, Co at 0.4 Å, CoSi at 1.1 Å, CoSi at 1.7 Å"], "other_endings": ["in the same DFT with Co₂Si ending in Co, CoSi at 0.7 Å, CoSi at 1.3 Å, Co at 2.0 Å, which ranks 0.14 J/m² behind: electron barrier 1.76 eV, hole barrier 3.93 eV, dipole −0.52 eV and work of separation 1.75 J/m², with a bare work function of 4.43 eV for Co₂Si and Si–O nearest across (its joined cell's furthest atom, of O, moved 0.60 Å)", "in the same DFT with Co₂Si ending in CoSi, CoSi at 0.7 Å, Co at 1.4 Å, Co at 1.8 Å, which ranks 0.67 J/m² behind: electron barrier 1.58 eV, hole barrier 4.11 eV, dipole +0.00 eV and work of separation 1.35 J/m², with a bare work function of 4.77 eV for Co₂Si and Si–O nearest across (its joined cell's furthest atom, of O, moved 1.14 Å)", "another pair of endings ties with the first, in this ranking or in the potential's alone, so its values could have come first"], "bonding": "shortest distance across 1.84 Å (Co–O, the film's atom first); contacts within 1.17 times their covalent radii and 0.7 Å of both atoms' shortest: Co–O 7.7 per nm² at 1.84–1.91 Å", "structure": {"cell_A": [[3.596, 0.0, 0.0], [0.0, 7.192, 0.0], [0.0, 0.0, 44.8]], "symbols": "O Zr O O Zr O O Zr O O Zr O O Zr O O Zr O O Zr O O Zr O O Zr O O Zr O O Zr O O Zr O O Zr O O Zr O Co Si Si Co Co Co Co Si Si Co Co Co Co Si Si Co Co Co Co Si Si Co Co Co Co Si Si Co Co Co", "substrate_atoms": 42, "positions_from_the_learned_potential_A": [[1.78, 0.01, 7.28], [1.78, 1.8, 8.23], [3.58, 1.81, 9.17], [1.78, 0.01, 9.9], [3.58, 0.0, 10.87], [3.59, 1.8, 11.88], [1.8, 0.0, 12.48], [1.8, 1.8, 13.49], [0.0, 1.8, 14.53], [1.8, 0.0, 15.05], [0.0, 0.0, 16.09], [0.0, 1.8, 17.13], [1.8, 0.0, 17.65], [1.8, 1.8, 18.69], [0.0, 1.83, 19.74], [1.78, 0.03, 20.32], [0.01, 0.02, 21.28], [3.23, 1.82, 22.26], [1.39, 0.01, 23.1], [1.79, 1.83, 23.93], [3.57, 1.94, 24.85], [1.78, 3.6, 7.28], [1.78, 5.4, 8.23], [3.58, 5.4, 9.17], [1.78, 3.6, 9.9], [3.58, 3.6, 10.87], [3.59, 5.4, 11.88], [1.8, 3.6, 12.48], [1.8, 5.39, 13.49], [0.0, 5.39, 14.53], [1.8, 3.6, 15.05], [0.0, 3.6, 16.09], [0.0, 5.39, 17.13], [1.8, 3.6, 17.65], [1.8, 5.39, 18.69], [3.6, 5.43, 19.74], [1.78, 3.64, 20.31], [3.59, 3.62, 21.28], [3.33, 5.42, 22.29], [1.4, 3.63, 23.07], [1.08, 5.41, 24.02], [2.89, 5.38, 24.97], [0.51, 6.37, 37.52], [0.51, 4.11, 37.43], [2.31, 0.39, 36.95], [2.31, 2.81, 36.83], [2.31, 5.17, 36.32], [0.51, 1.29, 35.95], [0.51, 3.69, 35.21], [0.51, 6.09, 35.2], [2.31, 2.46, 34.61], [2.31, 0.1, 34.56], [2.31, 4.85, 33.92], [0.51, 1.65, 33.52], [0.51, 6.4, 32.91], [0.51, 4.04, 32.77], [2.31, 0.43, 32.28], [2.31, 2.8, 32.16], [2.31, 5.27, 31.53], [0.51, 1.24, 31.16], [0.51, 3.71, 30.51], [0.51, 6.05, 30.37], [2.31, 2.49, 29.91], [2.31, 0.1, 29.8], [2.31, 4.83, 29.11], [0.51, 1.65, 28.81], [0.51, 6.43, 28.12], [0.53, 4.14, 27.72], [2.28, 0.42, 27.5], [2.31, 2.79, 27.56], [2.34, 5.28, 26.75], [0.48, 1.38, 26.51]], "relaxed_positions_A": [[1.78, 0.01, 7.28], [1.78, 1.8, 8.23], [3.58, 1.81, 9.17], [1.78, 0.01, 9.9], [3.58, 0.0, 10.87], [3.59, 1.8, 11.88], [1.8, 0.0, 12.48], [1.8, 1.8, 13.49], [0.0, 1.8, 14.53], [1.8, 0.0, 15.05], [0.0, 0.0, 16.09], [0.0, 1.8, 17.13], [1.8, 0.0, 17.65], [1.8, 1.8, 18.69], [0.0, 1.8, 19.71], [1.78, 0.01, 20.31], [0.01, 0.02, 21.3], [3.25, 1.81, 22.24], [1.42, 0.02, 23.13], [1.87, 1.84, 23.95], [3.65, 2.09, 24.82], [1.78, 3.6, 7.28], [1.78, 5.4, 8.23], [3.58, 5.4, 9.17], [1.78, 3.6, 9.9], [3.58, 3.6, 10.87], [3.59, 5.4, 11.88], [1.8, 3.6, 12.48], [1.8, 5.39, 13.49], [0.0, 5.39, 14.53], [1.8, 3.6, 15.05], [0.0, 3.6, 16.09], [0.0, 5.39, 17.13], [1.8, 3.6, 17.65], [1.8, 5.39, 18.69], [3.59, 5.41, 19.71], [1.77, 3.61, 20.28], [3.59, 3.62, 21.3], [3.38, 5.42, 22.26], [1.47, 3.63, 23.02], [1.1, 5.39, 24.02], [2.9, 5.32, 24.92], [0.49, 6.32, 37.49], [0.49, 4.06, 37.4], [2.28, 0.35, 36.92], [2.28, 2.76, 36.8], [2.28, 5.13, 36.29], [0.49, 1.24, 35.92], [0.49, 3.65, 35.18], [0.49, 6.05, 35.17], [2.28, 2.41, 34.58], [2.28, 0.05, 34.53], [2.28, 4.81, 33.89], [0.49, 1.6, 33.49], [0.49, 6.35, 32.88], [0.49, 3.99, 32.74], [2.28, 0.39, 32.26], [2.28, 2.76, 32.14], [2.28, 5.25, 31.5], [0.48, 1.19, 31.11], [0.49, 3.69, 30.48], [0.49, 6.02, 30.32], [2.28, 2.47, 29.88], [2.28, 0.08, 29.75], [2.29, 4.81, 29.08], [0.49, 1.61, 28.79], [0.47, 6.41, 28.08], [0.51, 4.11, 27.66], [2.25, 0.38, 27.39], [2.29, 2.76, 27.57], [2.32, 5.24, 26.73], [0.45, 1.43, 26.48]], "largest_force_eV_per_A": 0.02}, "notes_on_the_results": {"warnings": ["Co₂Si relaxed to a volume 6% under that of the measured structure from which it started."]}, "run_times": ["structure search with the learned potential PET-MAD and D3 (72 atoms): 192 s on 16 vCPUs (AMD EPYC).", "r²SCAN+rVV10 potentials and edges of a bulk crystal in our DFT code (6 atoms): 4 s on 16 vCPUs (AMD EPYC).", "HSE06 band edges of a bulk crystal in our DFT code (6 atoms): 6 s on 16 vCPUs (AMD EPYC).", "r²SCAN+rVV10 relaxation of a slab in our DFT code, 7 runs (30 to 72 atoms): 30 to 232 s each on 16 vCPUs (AMD EPYC).", "r²SCAN+rVV10 single point of a slab in our DFT code, 7 runs (30 to 72 atoms): 34 to 147 s each on 16 vCPUs (AMD EPYC)."]}